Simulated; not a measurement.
{"formula": "DyVO4", "space_group": "I4_1/amd", "property": "relaxed structure and ground state", "method": {"name": "r²SCAN", "program": "our DFT code", "in_general": "The crystal is relaxed with density functional theory in our DFT code, a plane-wave PAW code, using r²SCAN, a meta-GGA functional, with spin. DFT starts from a learned potential's guess (PET-MAD or PET-OMat) where that lies near the starting structure, and from the starting structure too where the guess goes far. A few collinear magnetic orders are tried wherever a moment survives, and the relaxation keeps the starting symmetry unless such an order lowers it. All this is at 0 K, for perfectly ordered crystals, without zero-point energy, spin–orbit coupling, a Hubbard U or long-range dispersion forces.", "caveats": ["Holding 4f in the core leaves false steps in formation energy. Beyond La's own error against measurement, our sesquioxides in plain r²SCAN are bound too weakly by 0.4 eV for each Pr, 0.25 for Nd and 0.1 for Sm, and too strongly by up to 0.1 for Tb to Er and 0.2 for Tm.", "The steps are smaller in alloys. The energy above competing phases mostly cancels these steps. A frozen 4f shell overstates the lanthanides' contraction. In our r²SCAN tests against measured cells, insulators' volumes were typically 2% too large with Pr or Nd and 1 to 2% too small with Dy to Tm, against 0.5% too large with Y, La or Lu.", "Our PAW files hold the 4f electrons of Dy in the core, as those of a trivalent ion, so its 4f moments and levels are left out unless a method treats that shell by name."]}, "notes": ["Dy is calculated as trivalent, with its 4f electrons held in the core, so their moment and levels are left out. Its PAW file is pslibrary's, regenerated by Quantum ESPRESSO 7.5's atomic code with an added f projector that was set by agreement with VASP.", "Holding 4f in the core leaves false steps in formation energy. Beyond La's own error against measurement, our sesquioxides in plain r²SCAN are bound too weakly by 0.4 eV for each Pr, 0.25 for Nd and 0.1 for Sm, and too strongly by up to 0.1 for Tb to Er and 0.2 for Tm. Gd's and Lu's, with 4f in the valence, are 0.15 and 0.2 too weak on that scale. The steps are smaller in alloys. The energy above competing phases mostly cancels these steps. A frozen 4f shell overstates the lanthanides' contraction. In our r²SCAN tests against measured cells, insulators' volumes were typically 2% too large with Pr or Nd and 1 to 2% too small with Dy to Tm, against 0.5% too large with Y, La or Lu."], "structure": {"origin_choice": 2, "cell": {"a": 7.121, "c": 6.269}, "sites": [["Dy", "4a", 0, 0.75, 0.125], ["V", "4b", 0, 0.25, 0.375], ["O", "16h", 0, 0.066, 0.2007]], "relaxed_in": "r²SCAN", "starting_structure": "a measured one from the Crystallography Open Database", "before_relaxation": {"space_group": "I4_1/amd", "origin_choice": 2, "cell": {"a": 7.143, "c": 6.313}, "sites": [["Dy", "4a", 0, 0.75, 0.125], ["V", "4b", 0, 0.25, 0.375], ["O", "16h", 0, 0.065, 0.199]]}}, "values": {"volume_Å3_per_atom": 13.25, "density_g_per_cm3": 5.8, "band_gap_eV": 3.34, "least_direct_gap_eV": 3.34, "magnetic_order_without_4f_moments": "none"}, "measured": ["Measured at an unlisted temperature: a = 7.143 Å and c = 6.313 Å (Fuess and Kallel, Journal of Solid State Chemistry 5, 11, 1972; COD 1526060). The relaxed volume is 1.3% smaller. In the measured cell, the relaxed fractional coordinates put every atom within 0.02 Å of its measured place."], "notes_on_the_results": {"notes": ["Relaxed DyVO₄: space group I4_1/amd, 12 atoms in the primitive cell, 13.25 Å³ per atom, 5.80 g/cm³", "Neighbours: Dy has 8 O (4 at 2.30 and 4 at 2.43 Å) [distorted DyO₈ triangular dodecahedron]. V has 4 O at 1.71 Å [VO₄ tetrahedron, angles 100 to 114°]. O has 1 V at 1.71 Å and 2 Dy at 2.30 and 2.43 Å. The shortest Dy–V distance is 3.13 Å, Dy–Dy 3.89 Å and V–V 3.89 Å.", "Formation energy: −3.316 eV per atom, from hcp Dy (space group P6_3/mmc; taken without spin, though weak 5d moments would lower it by about 20 meV per atom), bcc V (space group Im-3m) and O₂ molecules.", "Magnetism: no moments survive from a start with parallel spins. Dy's 4f moment is left out, since its 4f electrons are held in the core.", "Band gap (r²SCAN): 3.34 eV, direct, at Γ."]}, "run_times": {"this_calculation": ["Our DFT code, r²SCAN single point, 2 runs (12 atoms): 6 s (256 k-points) and 10 s (4×4×4 k-mesh, spin-polarised) on 4 vCPUs (AMD EPYC).", "Our DFT code, r²SCAN relaxation (12 atoms, 4×4×4 k-mesh, 5 steps): 16 s on 4 vCPUs (AMD EPYC).", "Our DFT code, r²SCAN single point with band energies, 3 runs (12 atoms, 4×4×4 k-mesh): from 3 s (bands at 9 k-points) to 7 s (bands at 60 k-points) on 4 vCPUs (AMD EPYC), summing to 14 s.", "Together these used 3.1 vCPU-minutes."]}}